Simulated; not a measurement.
{"formula": "InCl", "space_group": "P2_13", "property": "relaxed structure and ground state", "method": {"name": "AM05", "program": "VASP 6.6.1", "in_general": "The crystal is relaxed with density functional theory in VASP, a plane-wave PAW code, using AM05, a GGA functional, with spin. DFT starts from a learned potential's guess (PET-MAD or PET-OMat) where that lies near the starting structure, and from the starting structure too where the guess goes far. A few collinear magnetic orders are tried wherever a moment survives, and the relaxation keeps the starting symmetry unless such an order lowers it. All this is at 0 K, for perfectly ordered crystals, without zero-point energy, spin–orbit coupling, a Hubbard U or long-range dispersion forces. VASP gives the energies, forces and stresses, and our own optimiser moves the atoms and the cell, with the stress corrected for the finite cutoff."}, "structure": {"cell": {"a": 12.275}, "sites": [["In", "4a", 0.0345, 0.0345, 0.0345], ["In", "4a", 0.4661, 0.4661, 0.4661], ["In", "12b", 0.0309, 0.753, 0.7842], ["In", "12b", 0.025, 0.7592, 0.2837], ["Cl", "4a", 0.2072, 0.2072, 0.2072], ["Cl", "4a", 0.8019, 0.8019, 0.8019], ["Cl", "12b", -0.0073, 0.3027, 0.9435], ["Cl", "12b", 0.0116, 0.3047, 0.4405]], "relaxed_in": "AM05", "starting_structure": "a measured one from the Crystallography Open Database", "before_relaxation": {"space_group": "P2_13", "cell": {"a": 12.368}, "sites": [["In", "4a", 0.032, 0.032, 0.032], ["In", "4a", 0.469, 0.469, 0.469], ["In", "12b", 0.028, 0.752, 0.778], ["In", "12b", 0.0292, 0.7487, 0.2788], ["Cl", "4a", 0.2029, 0.2029, 0.2029], ["Cl", "4a", 0.7983, 0.7983, 0.7983], ["Cl", "12b", 0.004, 0.304, 0.9472], ["Cl", "12b", 0.0097, 0.3025, 0.45]]}}, "values": {"volume_Å3_per_atom": 28.9, "density_g_per_cm3": 4.32, "band_gap_eV": 2.12, "least_direct_gap_eV": 2.12, "magnetic_order": "none"}, "measured": ["Measured at an unlisted temperature: a = 12.368 Å (Acta Crystallographica 20, 905, 1966; COD 2310999). The relaxed volume is 2.2% smaller. In the measured cell, the relaxed fractional coordinates put every atom within 0.16 Å of its measured place."], "notes_on_the_results": {"notes": ["Relaxed InCl: space group P2_13, 64 atoms in the primitive cell, 28.90 Å³ per atom, 4.32 g/cm³", "Neighbours: In1 and In2 have 3 Cl at 2.89 to 2.90 Å and 3 In at 3.50 to 3.62 Å. In3 has 5 Cl (3 at 2.88 to 2.92 and 2 at 3.39 to 3.48 Å) and 3 In (1 at 3.50 and 2 at 3.58 Å) [1 more Cl at 3.60 Å]. In4 has 6 Cl at 2.84 to 3.64 Å and 3 In (2 at 3.55 and 1 at 3.62 Å) [1 more Cl at 4.27 Å]. Cl1 has 6 In (3 at 2.92 and 3 at 3.39 Å). Cl2 and Cl4 have 3 In at 2.84 to 2.92 Å. Cl3 has 6 In at 2.88 to 3.51 Å.", "Elemental Cl couldn't be calculated in AM05, so there is no formation energy.", "Magnetism: no moments survive from a start with parallel spins.", "Band gap (AM05): 2.12 eV, direct, at a point near k = (0.25, 0.03, 0). Here k is in the reciprocal axes of the conventional cell."]}, "run_times": {"this_calculation": ["The learned potential PET-MAD, first guess at the structure, which DFT may not use (64 atoms): 14 s on 4 vCPUs (AMD EPYC).", "VASP, AM05 single point (64 atoms, 4 k-points, spin-polarised, light settings): 14 min on 32 vCPUs (Intel Xeon).", "The learned potential PET-OMat, finite-difference Hessian to precondition DFT's relaxation, 2 runs (64 atoms): 15 s each on 4 vCPUs (AMD EPYC).", "VASP, AM05 relaxation, 2 runs (64 atoms): 63 min (3×3×3 k-mesh, 3 steps) and 2.7 h (4 k-points, 12 steps) on 32 vCPUs.", "VASP, AM05 single point with band energies (64 atoms, 2×2×2 k-mesh, bands at 51 k-points): 4.6 h on 32 vCPUs (AMD EPYC).", "Together these used 276 vCPU-hours."]}}